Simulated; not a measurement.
{"formula": "YIrGaAl4", "space_group": "P4/mmm", "property": "plasma frequency and Fermi velocity", "method": {"name": "r²SCAN", "program": "The DFT code and BoltzTraP2 26.3.1", "known_error": "In our tests on 28 metals, its plasma frequencies missed the measured ones by 13% in the median and were mostly too high, most of all in the magnets Fe and FeSn, at 1.7 and 2.6 times the measured."}, "notes": ["BoltzTraP2 interpolated the bands from 165 irreducible k-points. The sums over the Fermi surface are at 300 K, without spin–orbit coupling. The plasma frequency is Drude's, unscreened. All electrons are taken to have one mean free path λ, which isn't calculated. Correlations that make electrons heavier are left out."], "structure": {"cell": {"a": 4.271, "c": 6.902}, "sites": [["Y", "1a", 0, 0, 0], ["Ir", "1b", 0, 0, 0.5], ["Ga", "1c", 0.5, 0.5, 0], ["Al", "4i", 0, 0.5, 0.3064]], "relaxed_in": "r²SCAN", "starting_structure": "a calculated one from the Open Quantum Materials Database"}, "values": {"plasma_frequency_eV": 4.64, "rms_fermi_velocity_1e5_m_per_s": 8.2, "resistivity_times_mean_free_path_1e-16_ohm_m2": 19.5, "lowest_plasma_frequency_eV": 3.26, "highest_plasma_frequency_eV": 5.19, "resistivity_times_mean_free_path_along_best_axis_1e-16_ohm_m2": 15.6, "resistivity_times_mean_free_path_along_worst_axis_1e-16_ohm_m2": 38.6}, "ground_state": {"method": "r²SCAN", "program": "dft", "energy_above_hull_meV_per_atom": 35, "magnetic_order": "none"}, "notes_on_the_results": {"notes": ["The plasma frequency is 5.19 eV in the ab plane and 3.26 along c, with a root mean square of 4.64. On their own k-mesh, these sums have 0.22 states per eV and atom at the Fermi level.", "The resistivity times λ is 15.6 × 10⁻¹⁶ Ω m² in the ab plane and 38.6 along c, with a harmonic mean of 19.5."]}, "run_times": {"this_property": ["r²SCAN single point with band energies, 2 runs (7 atoms, 384 k-points): 9 s (bands at 72 k-points) and 11 s (bands at 165 k-points) on 4 vCPUs (AMD EPYC).", "r²SCAN single point with band energies (7 atoms, 384 k-points, bands at 320 k-points): 8 s on 16 vCPUs (AMD EPYC).", "BoltzTraP2, band interpolation and Boltzmann transport, 2 runs (7 atoms, 4 bands): 8 s (72 irreducible k-points) and 9 s (165 irreducible k-points) on 4 vCPUs (AMD EPYC).", "Together these used 4.6 vCPU-minutes."]}}